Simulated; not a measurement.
{"property": "core-level binding energies and their shifts (XPS)", "surface": "α-cristobalite SiO₂(101) with 4.9 single silanols per nm²", "species": "What this step leaves on the surface.", "step": "First ligand exchange, on α-cristobalite SiO₂(101) with 4.9 single silanols per nm²: AlCl₃ monomer binds at O–H and loses Cl as HCl", "equation": "O–H* + AlCl₃ → O–AlCl₂* + HCl", "notation": "A star marks what is bound to the surface. AlCl₃ arrives as a monomer. Such compounds can form dimers or chains, and the energies leave out what it takes to part those.", "molecules": ["AlCl₃, aluminium trichloride", "HCl, hydrogen chloride"], "structure_from": "r²SCAN+rVV10 in our DFT code relaxed it, after a search with a learned potential. In that functional the step's energy is -1.33 eV, where a negative one is downhill. That doesn't show that the step occurs, and the product may have lower forms.", "series": ["Core levels after a step on several surfaces: AlCl₃ monomer binds at X–H and loses Cl as HCl, changing the surface", "Core levels after a step on α-cristobalite SiO₂(101) with 4.9 single silanols per nm²: MCl₃ binds at O–H and loses Cl as HCl, changing the central atom M", "Core levels after a step on α-cristobalite SiO₂(101) with 4.9 single silanols per nm²: AlL₃ binds at O–H and loses L as HL, changing the ligand L", "Core levels after a step on α-cristobalite SiO₂(101) with 4.9 single silanols per nm²: a precursor of Al binds at O–H and loses Cl as HCl, changing the rest of the precursor", "Core levels after a step on α-cristobalite SiO₂(101) with 4.9 single silanols per nm²: AlCl₃ monomer loses one Cl after another, the first as it arrives from the gas, changing the number of ligands already lost"], "slab": "The slab was cut from the bulk crystal, with two sheets of tetrahedra. Its lowest layers are held at the bulk's places, and their cut bonds are capped with H. Its top was annealed with the learned potential PET-MAD-S 1.6, and r²SCAN+rVV10 then chose among several forms. Here its cell has 64 O, 32 Si, 15 H, Al and 2 Cl in all, on 1.63 nm², which makes 0.61 of the added species per nm².", "definition": "A binding energy is the energy that takes one electron out of that atom's core shell, with the other electrons relaxed and the nuclei held, as in the main line of an X-ray photoelectron spectrum (XPS). It counts from the clean face's vacuum level, with the substrate's own lines held where they are on the clean face, as spectra are aligned in practice. A measured spectrum counts from the sample's Fermi level, and so lies several eV lower, so it's the distances between the lines here, the substrate's included, that compare with one. A shift is this line less the other, so that a positive one is a higher binding energy. Its initial-state part is the change in the depth of the shell's Kohn–Sham level without a hole, and its final-state part is the rest, which is negative where the hole is better screened. Satellites, multiplets and vibrations are left out.", "method": "Plane-wave PAW DFT in VASP 6.6.1, in r²SCAN, HSE06 and PBEsol, all on that one structure, with a cutoff of 450 eV, real-space projectors, Gaussian smearing of 0.05 eV, the Γ point, and the Coulomb kernel cut off across the vacuum. The PAW files are O, Si_GW, H, Al_GW and Cl_GW. Each energy is the difference of two self-consistent total energies, with and without the hole (ΔSCF). The hole is spherical and has no spin, and the rest of the core is frozen. The runs have no spin. The electron leaves the slab. Our own classical correction turns the thin slab, with a hole in every cell, into a thick solid with one hole. It treats the hole as a charge in a layered dielectric (after Komsa and Pasquarello, Phys. Rev. Lett. 110, 095505, 2013), whose permittivity is the slab's own answer to a field in r²SCAN. With a hole the bands' fillings are held, with few or no empty bands, so VASP's warnings of too few bands and of their order are expected. The energy is minimised until a step gains under 3 meV, or for at most 16 steps (twice, if those still gain over 30), in PBEsol from the ground state's orbitals, and then in each other functional from the last one's. That aims at the state which grows out of the ground state, though where the hole pulls an empty level down, electrons can drift into it. Charges are Bader's, from critic2, and count the hole's own. They're only a rough guide to a shift, since a hole makes its atom's basin swell, and the border between two atoms of one element moves easily. So a species' gain of Bader electrons overstates what the hole draws from the slab, most of all where its atom is bonded to the surface. A bond here is a distance within about 0.4 Å of the sum of two covalent radii. For H that is 0.3 Å, so a line's fragment may be named without an H that bridges to the surface.", "scale": "The calculation gives only differences, so each functional is made to match one measured line of each element, which no shift depends on: Al 2p3/2 at 72.7 eV from the Fermi level in aluminium (as given by Preobrajenski et al., 2021), with HSE06 made to match r²SCAN on AlCl3 gas instead; Cl 2p3/2 at 207.39 eV in HCl gas (as given by Beach, 1985); O 1s at 539.9 eV in H2O gas (as given by Ozaki et al., 2016); Si 2p3/2 at 107.1 eV in SiH4 gas (our estimate from the 107.3 eV that Ozaki et al., 2016 give for Si 2p, which we take for the doublet's centre). ", "known_errors": "Our lab check was on OH, water and small molecules on oxides, half of them on TiO₂. r²SCAN missed 14 measured shifts between two lines of one element in one sample by 0.30 eV on average, or 11% of their mean size (HSE06 by 0.31 eV and PBEsol by 0.29 eV), and by 1.1 at most, and had the right sign in 14 of the 14 of 0.2 eV or more. It missed 4 distances between lines of unlike elements by 0.34 eV on average, or 0.16% (HSE06 by 0.26 eV and PBEsol by 0.53 eV), and by 0.5 at most. That met our own marks. It had no case like this one, with such a species on this sort of substrate, so these values' errors may be larger. The scale of Al is set in a metallic crystal, and carries over to other materials less well. On such scales r²SCAN's binding energies of gases were off from measurements by -0.1 to +0.1 eV for Sn, -1.2 to -0.3 eV for Ti, -1.1 to -0.3 eV for Cr, +0.3 to +0.4 eV for Fe and +0.2 to +0.9 eV for Co (at most 0.3%), and no other element was tested. A distance between such a line and another element's has that error too, and shifts between like compounds should be surer. On the molecules by which we chose the PAW files, r²SCAN's shifts differed on average from those of all-electron PySCF, whose whole core relaxes, by 0.15 eV for Al (6%; 6 molecules; 0.09 eV in the final-state part alone), 0.09 eV for Cl (3%; 7 molecules; 0.03 eV in the final-state part alone), 0.03 eV for O (2%; 8 molecules; 0.05 eV in the final-state part alone) and 0.18 eV for Si (7%; 6 molecules; 0.11 eV in the final-state part alone). In tests on a few insulators and semiconductors, a line moved by 0.03 eV on average and 0.16 at most with the holes twice as far apart, at the same coverage (21 holes, in PBEsol); by 0.03 eV on average and 0.10 at most with a thicker slab (9 holes, in PBEsol); by 0.01 eV on average and 0.08 at most with a finer k-mesh (15 holes, in PBEsol); by 0.03 eV on average and 0.13 at most with a cutoff of 600 eV and exact projectors (9 holes, in r²SCAN). Between our thin slabs of one compound, the distance of the substrate's own lines from each other varies by up to about 0.4 eV (0.7 in SrTiO₃). No shift of a surface species from a free molecule was checked against measurements, and such a one also has the error of the face's vacuum level. The lines are for this coverage, and include the field of the species in the other cells. In three PBEsol tests outside metals, a quarter of the coverage moved a line by 0.14 to 0.37 eV, or 14 to 27% of the species' change to the vacuum level. A line also depends on its structure: bonds 0.02 Å shorter moved one molecule's Hf 4f by 0.22 eV.", "substrate": {"about": "Its own lines are of a hole on one atom near the clean slab's middle, which is only 4 Å under its outermost atoms, moved by their initial-state shifts to the mean of that element's atoms there.", "binding_energy_eV": {"Si 2p3/2": {"r²SCAN": 108.64, "HSE06": 108.69, "PBEsol": 108.4}, "O 1s": {"r²SCAN": 537.97, "HSE06": 537.95, "PBEsol": 537.94}}, "electronic_permittivity_in_the_slab's_middle_in_r²SCAN": 2.2, "change_of_the_vacuum_level_from_the_clean_face's_in_r²SCAN_eV": 0.38}, "lines": [{"line": "Al 2p3/2", "atom": "Al1", "which_is": "Al in AlCl2, bonded to 2 Cl, and to 2 O of the surface", "atoms_like_it_with_itself": 1, "bond_lengths_ang": {"Cl": [2.12, 2.12], "surface O": [1.71, 1.91]}, "height_over_the_clean_face's_outermost_heavy_atom_ang": 0.8, "binding_energy_eV": {"r²SCAN": 81.02, "HSE06": 81.0, "PBEsol": 80.77}, "shifts": [{"from": "free AlCl3's Al bonded to 3 Cl", "eV": {"r²SCAN": -1.62, "HSE06": -1.64, "PBEsol": -1.64}, "initial-state_part_in_r²SCAN_eV": -1.01, "final-state_part_in_r²SCAN_eV": -0.61}], "in_r²SCAN": {"bader_charge_without_and_with_the_hole_e": [2.44, 2.77], "species'_gain_of_bader_electrons_with_the_hole": 0.26, "correction_for_the_hole's_images_already_included_eV": 2.16}}, {"line": "Cl 2p3/2", "atom": "Cl2", "which_is": "Cl in AlCl2, bonded to Al", "atoms_like_it_with_itself": 2, "bond_lengths_ang": {"Al": [2.12]}, "hydrogen_bonds": ["accepted from O, 2.51 Å from the H"], "height_over_the_clean_face's_outermost_heavy_atom_ang": 2.0, "binding_energy_eV": {"r²SCAN": 205.12, "HSE06": 205.12, "PBEsol": 205.14}, "shifts": [{"from": "free AlCl3's Cl bonded to Al", "eV": {"r²SCAN": -1.31, "HSE06": -1.31, "PBEsol": -1.3}, "initial-state_part_in_r²SCAN_eV": -0.66, "final-state_part_in_r²SCAN_eV": -0.65}], "in_r²SCAN": {"bader_charge_without_and_with_the_hole_e": [-0.8, 0.04], "species'_gain_of_bader_electrons_with_the_hole": 0.11, "range_of_the_like_atoms'_initial-state_shifts_from_this_one_eV": [0.0, 0.09], "correction_for_the_hole's_images_already_included_eV": 2.24}}, {"line": "O 1s", "atom": "O3", "which_is": "surface O bonded to H and Si, and to Al of the species", "atoms_like_it_with_itself": 1, "bond_lengths_ang": {"H": [0.98], "Si": [1.7], "species Al": [1.91]}, "hydrogen_bonds": ["donated to O, 2.09 Å from the H"], "height_over_the_clean_face's_outermost_heavy_atom_ang": -0.1, "binding_energy_eV": {"r²SCAN": 540.21, "HSE06": 540.21, "PBEsol": 540.08}, "shifts": [{"from": "the substrate's own line", "eV": {"r²SCAN": 2.24, "HSE06": 2.26, "PBEsol": 2.14}, "initial-state_part_in_r²SCAN_eV": 1.97, "final-state_part_in_r²SCAN_eV": 0.27}], "in_r²SCAN": {"bader_charge_without_and_with_the_hole_e": [-1.53, -0.93], "correction_for_the_hole's_images_already_included_eV": 2.04}}, {"line": "O 1s", "atom": "O4", "which_is": "surface O bonded to Si, and to Al of the species", "atoms_like_it_with_itself": 1, "bond_lengths_ang": {"Si": [1.6], "species Al": [1.71]}, "height_over_the_clean_face's_outermost_heavy_atom_ang": -0.3, "binding_energy_eV": {"r²SCAN": 537.12, "HSE06": 537.08, "PBEsol": 537.13}, "shifts": [{"from": "the substrate's own line", "eV": {"r²SCAN": -0.85, "HSE06": -0.87, "PBEsol": -0.81}, "initial-state_part_in_r²SCAN_eV": -0.76, "final-state_part_in_r²SCAN_eV": -0.09}], "in_r²SCAN": {"bader_charge_without_and_with_the_hole_e": [-1.62, -0.89], "correction_for_the_hole's_images_already_included_eV": 2.04}}], "agreement_of_the_functionals": {"shifts_whose_sign_they_agree_on": 4, "shifts_whose_sign_they_disagree_on": 0, "their_mean_span": "0.05 eV, or 3% of the shifts' mean size"}, "clean_face's_top_atoms'_binding_energies_in_r²SCAN_eV": ["O bonded to H and Si, 0.3 Å deep: 538.52", "O bonded to 2 Si, 1.3 Å deep: 538.13", "O bonded to 2 Si, 1.9 Å deep: 538.04", "O bonded to 2 Si, 2.9 Å deep: 537.98"], "structure": {"about": "In Å, with z along the outward normal. The atoms with lines are numbered, and the rest of the species and the slab's nearest atoms follow.", "cell_ang": [[12.857, 0.0, 0.0], [-2.052, 12.692, 0.0], [0.0, 0.0, 21.0]], "atoms": ["Al1 0.00 0.00 0.00", "Cl2 0.26 -1.74 1.18", "O3 1.68 0.02 -0.90", "O4 -1.28 -0.10 -1.13", "Cl 0.01 1.85 1.03", "H 2.07 -0.89 -0.88", "Si -1.69 -0.71 -2.55", "Si 2.08 0.90 -2.30", "H -1.44 2.99 -0.21", "H 1.51 -3.17 -0.46", "O 0.75 1.75 -2.57", "O 2.32 -0.24 -3.40", "O -1.23 0.36 -3.70", "O -0.89 -2.11 -2.76", "O -3.25 -1.07 -2.75", "O 3.35 1.86 -2.11", "O 2.03 -2.95 -1.24", "O -2.08 3.49 -0.73", "Si -0.45 1.77 -3.67", "O 4.47 -1.43 -2.52", "Si 3.36 -1.46 -3.69"]}, "run_times": ["the ground state of a slab in VASP, in PBEsol and then r²SCAN and then HSE06, with its answer to a field (114 atoms): 1,520 s on 16 vCPUs (AMD EPYC).", "a core hole of a slab in VASP, in PBEsol and then r²SCAN and then HSE06, 4 runs (114 atoms): 456 to 800 s each on 16 vCPUs (AMD EPYC, Intel Xeon)."]}